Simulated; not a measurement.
{"formula": "Rb2CoO3", "space_group": "Cmce", "property": "magnetic ground state among collinear orders", "method": {"name": "r²SCAN+U (U = 2.3 eV on Co)", "program": "dft", "known_error": "On oxides and halides with a U in our tests, it told rightly whether a magnet has a net moment or is an antiferromagnet in 158 of 184, missed measured ordered moments by 0.3 μB on average, and gave an order to 10 of 11 that really have none. Its competing phases and elements may have used one too. Put on one zero, their energies agreed within 0.13 meV per atom in nine of ten, but about one magnetic run in fifty ended in another state."}, "notes": ["The moments are spins alone, and a site's is that within a sphere whose radius is about 0.4 of its atom's shortest bond.", "A label such as O2 counts that element's sites, in the structure's order.", "In our tests on oxides, the gap in r²SCAN with a U missed measured ones by 0.5 eV on average, and was about as often too wide as too narrow."], "caution": "Some of these results are doubtful; see the notes after them.", "values": {"magnetic_order": "antiferromagnetic", "kind_of_order_is_decided_in_this_method": true, "net_moment_μB_per_formula_unit": 0.0, "site_moments_μB": {"Co": [2.85, -2.85], "O2": [0.47, -0.47], "O3": [0.47, -0.47]}, "list_of_orders": [{"order": "the ground state's order (spins opposed in all of the Co–Co pairs at 3.59 Å, none at 5.36 Å and none at 6.27 Å)", "energy_meV_per_magnetic_atom": -279}, {"order": "spins opposed in all of the Co–Co pairs at 3.59 Å, none at 5.36 Å and all at 6.27 Å", "energy_meV_per_magnetic_atom": -278}, {"order": "spins opposed in all of the Co–Co pairs at 3.59 Å, all at 5.36 Å and all at 6.27 Å", "energy_meV_per_magnetic_atom": -277}, {"order": "spins opposed in all of the Co–Co pairs at 3.59 Å, all at 5.36 Å and none at 6.27 Å", "energy_meV_per_magnetic_atom": -277}, {"order": "parallel spins", "energy_meV_per_magnetic_atom": 0}]}, "structure": {"cell": {"a": 5.846, "b": 11.825, "c": 13.163}, "sites": [["Rb", "8f", 0, 0.0587, 0.1405], ["Rb", "8f", 0, 0.1363, 0.5751], ["Co", "8f", 0, 0.2432, 0.3293], ["O", "8e", 0.25, 0.2733, 0.25], ["O", "8f", 0, 0.0988, 0.3606], ["O", "8f", 0, 0.1682, 0.9356]], "relaxed_in": "r²SCAN+U (U = 2.3 eV on Co)", "starting_structure": "a calculated one from the Materials Cloud three-dimensional crystals database, as copied in the data set Massive Atomic Diversity"}, "ground_state": {"method": "r²SCAN+U", "program": "dft", "energy_above_hull_meV_per_atom": 0}, "notes_on_the_results": {"notes": ["By their coarse meshes of k-points, the list's energies can be several meV off.", "Spins are opposed in all of the Co–Co pairs at 3.59 Å. The spins form (011) layers 1.4 to 3.0 Å apart, two up and two down. The pairs that O bridges at over 140° are Co–O–Co at 3.59 Å (158°), all opposed.", "This is the lowest state found from 20 collinear starts. The list's distances and energies, per Co, are from rougher runs with fewer k-points, on one structure close to the final one. With the two compared states relaxed and with the full k-points, this state lies 252 meV per Co below parallel spins. The list leaves out further states, from −0.4 up."]}}